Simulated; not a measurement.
{"material": "amorphous Hf₇₄Mg₁₉Al₇ oxynitride with 48% N", "nominal_atomic_percent": {"Al": 2.88, "Hf": 30.43, "Mg": 7.81, "N": 28.26, "O": 30.61}, "how_its_cells_were_made": "The learned potential PET-MAD-S 1.6 cooled 6 melts of about 101 atoms (starting temperature 4400 to 4500 K) at 98 to 290 K/ps, with its pressure corrected to DFT's, to 45% of their starting temperature, and then to 300 K in a few ps. VASP, in r²SCAN+rVV10 without spin, then relaxed each glass's atoms and volume at 0 K. Springs kept the hot anions from pairing. So fast a quench leaves more disorder than a real glass has, and the composition may really crystallise or unmix.", "cell": "Number 6 of 6. One cell's values scatter about the glass's.", "atoms_in_the_cell": {"Al": 3, "Hf": 29, "Mg": 8, "N": 27, "O": 30}, "structure": {"method": "A learned potential's quench, last relaxed in r²SCAN+rVV10 by our DFT code.", "cubic_cell_side_angstrom": 10.874, "positions_angstrom": {"Al": [[5.47, 2.95, 1.63], [3.0, 1.84, 1.75], [3.97, 9.6, 6.73]], "Hf": [[4.8, 10.55, 1.44], [0.21, 3.08, 0.88], [4.04, 7.02, 4.4], [3.92, 3.47, 7.25], [0.84, 6.65, 3.74], [9.18, 8.32, 6.29], [6.17, 9.73, 9.17], [7.14, 7.03, 3.6], [0.95, 8.97, 8.61], [9.25, 1.21, 5.9], [2.26, 3.84, 3.92], [9.22, 2.93, 8.67], [3.76, 1.17, 9.79], [6.4, 4.47, 9.81], [1.17, 0.98, 7.24], [9.09, 10.36, 8.63], [9.08, 5.92, 1.2], [3.79, 5.65, 1.42], [0.98, 6.97, 0.09], [1.97, 9.35, 1.91], [3.78, 6.64, 8.17], [7.02, 4.87, 6.49], [2.15, 3.75, 9.55], [8.1, 1.37, 0.65], [6.29, 10.12, 4.56], [0.89, 9.5, 5.08], [0.14, 1.05, 3.15], [6.35, 1.25, 7.04], [6.23, 7.34, 0.66]], "Mg": [[9.56, 4.16, 3.89], [8.88, 6.51, 8.87], [0.78, 0.2, 10.74], [9.87, 8.84, 1.67], [6.31, 7.86, 6.59], [3.6, 8.45, 10.37], [3.26, 0.95, 4.72], [7.44, 2.42, 4.05]], "N": [[5.48, 9.1, 0.11], [2.61, 2.07, 8.16], [7.83, 2.89, 10.26], [2.82, 5.69, 3.32], [2.12, 9.84, 6.86], [7.3, 0.84, 5.24], [10.78, 6.91, 1.99], [9.93, 8.34, 8.31], [10.77, 7.71, 5.22], [0.53, 9.0, 0.17], [7.49, 6.09, 10.48], [5.32, 6.92, 2.52], [4.79, 1.53, 0.73], [10.07, 10.29, 6.16], [7.57, 8.58, 4.86], [7.95, 10.61, 10.3], [5.85, 3.13, 6.76], [5.23, 0.48, 8.63], [10.18, 1.3, 1.1], [2.15, 7.42, 9.22], [0.22, 0.13, 8.83], [4.8, 8.48, 8.01], [8.31, 1.31, 7.78], [0.27, 9.91, 2.98], [2.94, 10.39, 0.05], [1.4, 2.57, 2.55], [3.16, 0.16, 2.75]], "O": [[8.12, 3.84, 5.23], [2.08, 4.95, 0.36], [4.57, 6.52, 10.48], [4.71, 0.23, 5.91], [3.18, 2.91, 5.41], [2.75, 7.54, 1.21], [2.61, 4.86, 8.0], [10.57, 2.41, 6.97], [10.22, 5.97, 10.35], [3.47, 6.51, 6.19], [9.74, 4.11, 1.8], [7.94, 6.74, 6.99], [3.93, 3.27, 2.52], [6.36, 10.44, 2.66], [0.14, 3.34, 9.68], [4.78, 8.75, 5.26], [0.5, 4.73, 4.35], [7.46, 9.45, 7.59], [8.42, 5.64, 3.24], [9.5, 2.03, 3.97], [7.01, 2.38, 2.21], [5.47, 5.36, 8.06], [5.99, 6.17, 5.15], [2.13, 2.15, 0.13], [8.21, 4.53, 8.18], [5.52, 4.5, 0.84], [2.3, 8.28, 3.88], [4.29, 3.38, 9.49], [1.23, 0.86, 5.0], [8.02, 7.77, 1.75]]}}, "density": {"method": "The volume that VASP's r²SCAN+rVV10 gave after the learned potential's quench.", "known_error": "It was 4% from the measured density (root mean square) in 45 oxide glasses and dense films.", "g_per_cm3": 8.15}, "thermal_conductivity": {"method": "Calculated by the harmonic theory of Allen and Feldman, in r²SCAN+rVV10 without spin, by our plane-wave PAW DFT code. That relaxed the cell's atoms again at its volume, to 0.003 eV/Å, and found its force constants by perturbation theory, at 500 eV and Γ. They were interpolated to 4×4×4 wavevectors, with the long-ranged forces of the Born charges. A mode's diffusivity sums its couplings to the others by the heat flux, and we gave that sum's delta function a Gaussian's standard deviation of 1.2 meV, which is four spacings of the lower half of the modes. The modes have Bose–Einstein statistics, and the structure is frozen at every temperature. Anharmonicity, the long free paths of sound waves, any electrons' heat and a film's interfaces are left out.", "known_error": "It usually reads low, and it failed its check on films. For about 55 bulk oxide glasses at room temperature, it gave a median 0.8 of the measured value, and 0.65 to 1.1 for eight in ten. About a quarter of those were measured as diffusivities, which we multiplied by our own heat capacities. For 19 oxide and nitride films the median was 0.8 too, but that range was 0.5 to 1.6, and it predicted the changes between one laboratory's films no better than assuming none. In–Zn and In–Ga–Zn oxides read 0.45 to 0.75, and no oxide of Hf or Zr could be checked. Other temperatures are nearly unchecked, and the cold values can be much lower still, as Si₃N₄'s was at 100 K.", "at_300_k_w_per_m_k": 0.707, "along_x_y_and_z_at_300_k_w_per_m_k": [0.719, 0.665, 0.737], "by_temperature_w_per_m_k": {"100 K": 0.353, "150 K": 0.478, "200 K": 0.577, "250 K": 0.652, "300 K": 0.707, "400 K": 0.778, "500 K": 0.818, "600 K": 0.843}}, "dielectric_response": {"method": "Perturbation theory in r²SCAN+rVV10 by our DFT code, on a shifted 2×2×2 mesh, with the ions' part from the harmonic modes at Γ. One soft mode can dominate that part in a cell.", "known_error": "These weren't themselves checked against measurements. In 356 oxide cells both constants were a median 2% above those of a method in VASP, whose static constant erred by about 25% against measured oxides. That one was 1.6 to 1.8 times too high for five of nine films with much La or Zr, and only 0.4 to 0.6 of the four highest measured constants, those of Nb₂O₅, SrTa₂O₆, LaLuO₃ and a bismuth borate.", "electronic_dielectric_constant": 5.11, "static_dielectric_constant": 18.8, "mean_born_charges_e": {"Al": 2.75, "Hf": 4.61, "Mg": 2.12, "N": -3.05, "O": -2.55}}, "notes_on_the_results": {"remarks": ["1 of the 6 melts showed Bragg peaks at first, and ended amorphous only when cooled again, faster."]}, "run_times": ["r²SCAN+rVV10 relaxation, perturbation theory with a field and Allen–Feldman sums in our DFT code (97 atoms): 843 s on 16 vCPUs (AMD EPYC)."]}